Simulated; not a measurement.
{"film": "amorphous In–Ga–Zn oxide (In:Ga:Zn = 5:1:6)", "defect": "one added H", "method": "Plane-wave PAW DFT in VASP 6.6.1, with the potentials In_d, Ga_d_GW, Zn, O and H, at 450 eV, in a periodic amorphous cell of about 72 metal atoms, made self-consistent at the one k-point (¼, ¼, ¼). Each run begins with a rough one in PBEsol, which in a charged cell gives a BRMIX warning, as it starts from neutral atoms. Every run is a single point at a structure that r²SCAN relaxed in our DFT code, in a cell that a learned potential had quenched. A defect's structure is a minimum from a search about one site. It needn't be the lowest there, nor its charge the stable one. The cell has one defect for about 100 O, and a uniform background cancels any charge. Its O are matched to the perfect film's by the least movement, which also names any vacant site, and a distance from the defect is from the nearest of that site and its H. r²SCAN and LAK are meta-GGAs, and HSE06 is a screened hybrid. A shift is a core electron's binding energy, as XPS sees it, less its element's mean in the perfect cell. An initial-state shift has no hole, and is that of the depth of r²SCAN's 1s level, for the metals too. A shift with the hole comes from the cost in total energy of taking an electron from one atom's O 1s, In 3d, Ga 2p or Zn 2p shell and out of the cell, while the valence electrons relax, without spin, and the atoms and the other core electrons are held. That cost less the 1s level's depth is set against its mean over eight O, or two atoms of that metal, drawn at random from the perfect cell, and the difference is added to the initial-state shift. A defect's cell is aligned with the perfect one on the levels of the half of the atoms that lie furthest from the defect. The atoms described are any hydroxyl's O, the nearest metal to any H on metal and, where electrons are trapped, the nearby metal or pair of metals whose spheres gain most s electrons in r²SCAN. Beside an H, those must also match the metals that hold the electrons in our DFT code. If that leaves no O or no metal, the most changed one is added, which is that within 4 Å whose 1s level the defect moves most, up or down. In, Ga and Zn count as bonded to O within 2.65, 2.35 and 2.5 Å, and to H within 2.45, 2.2 and 2.25, and H to O within 1.3.", "film's_making": "The film is modelled by 7 cubic, periodic and stoichiometric cells of 162 atoms, with no surface and no hydrogen of their own. A learned potential cooled each from a melt, at 10 K/ps from 1,900 to 700 K, at no pressure. 1 more of this film's cells was dropped for beginning to crystallise. r²SCAN relaxed the cells to zero pressure, though a cube keeps a shear stress of about 1 GPa, and aged them: it put a vacancy (neutral, and +2) or a proton at each O, or a hydride beside each metal atom, relaxed, undid that and relaxed again, and kept any form that was over 0.04 eV lower with no O–O or metal–metal bond. A wider search can still find lower ones. A sputtered or ALD film isn't made so, and its structure may differ.", "known_errors": "An initial-state shift can have the wrong sign beside a defect: in our first 450 or so defects, r²SCAN's hole added 0.4 to 1.0 eV at a hydroxyl, and took 0.3 to 1.0 eV from a metal with trapped electrons, 0.2 ± 0.1 from a hydride's metal and 0.1 ± 0.2 from an O beside a vacancy. Beside a charged defect that was alone, with no free carriers, the shifts would be roughly 0.2 eV higher for each positive charge and lower for each negative one, which can be 100% of them, and that isn't added. The few drawn atoms leave the zero of the shifts with a hole unsure by about 0.04 eV, or 8% of a shift of 0.5 eV. In five defects' cells, a cutoff of 600 eV or four k-points moved r²SCAN's shifts by at most 0.01 eV, or 2% of their mean size. Between gases, such shifts were within about 5% of those of PySCF with all electrons, though each metal had only two or three gases. No larger cell was tried, and no second code has repeated a film.", "lab_check": "Against hydroxyls' measured O 1s shifts in eight crystalline hydroxides and oxyhydroxides, r²SCAN's were 14% (0.16 eV) off on average, mostly too small, which passes our bar of 25%. LAK's and HSE06's were 12% off. In amorphous InGaZnO₄, ZnGa₂O₄ and ZnAl₂O₄, seven separations of O 1s from a metal's line, less the same in that metal's own oxide, were 92% (0.23 eV) off in r²SCAN, which misses that bar, though the sources themselves scatter by 0.1 to 0.3 eV. The shifts of metal–metal bonds in GaSe and InSe had the right sign and were 33% too small, but are too few for a test. No shift at a vacancy or a hydride was checked.", "series": "XPS shifts: added H atoms in amorphous In–Ga–Zn oxide (In:Ga:Zn = 5:1:6)", "cell": {"name": "cell 3, site 73", "atoms_with_no_defect": "In30 Ga6 Zn36 O90", "side_Å": 12.78, "film's_density_g/cm³": 6.14}, "charge": "+1", "hydrogen_is": "a hydroxyl", "atoms_within_4_Å_of_the_defect_or_described_below,_by_their_numbers_in_this_cell,_xyz_in_Å": "H 162: 0.00 0.00 0.00; O 155: -0.30 -0.17 -0.95; O 73: 0.40 0.39 1.49; Zn 52: -1.75 -1.57 -0.81; In 22: -0.95 1.79 -1.47; Ga 33: 2.09 -0.33 1.46; O 150: -2.00 -1.33 1.15; Zn 57: -0.41 -1.42 2.26; O 95: 1.31 -2.04 1.51; Zn 60: 0.39 2.30 1.82; O 105: 1.14 1.78 -2.12; Zn 55: 0.77 -2.94 -0.23; In 13: 1.56 -0.27 -2.66; O 112: -0.18 3.20 -0.03; O 158: 1.83 -2.27 -1.76; O 102: 3.45 -0.13 0.20; O 80: -1.07 -3.38 -0.51; O 100: -3.57 0.30 -0.59; In 26: -3.29 0.21 1.68; O 118: -2.32 -1.52 -2.69; In 3: 1.81 3.47 -0.79", "about_this_form": ["The film doesn't go back once this defect is undone, so its changes include a lasting rearrangement."], "atoms": [{"line": "O 1s of atom 155", "is": "a hydroxyl's O", "neighbours_(and_how_many_O_each_metal_has)": "Zn at 2.02 Å (4 O), In at 2.13 Å (5 O), In at 2.52 Å (6 O); H at 1.014 Å", "from_the_defect_Å": 1.01, "in_the_perfect_film": "Zn at 1.93 Å (4 O), In at 2.08 Å (5 O), In at 2.19 Å (6 O)", "moved_from_there_Å": 0.24, "initial-state_shift_in_r²SCAN_eV": 0.68, "of_which_the_change_from_the_perfect_film_eV": 1.07, "shift_with_the_hole_eV": {"r²SCAN": 1.16, "LAK": 1.29, "HSE06": 1.19}}, {"line": "In 3d of atom 22", "is": "the most changed metal within 4 Å", "neighbours": "O at 2.11, 2.13, 2.16, 2.19 and 2.21 Å; nearest metal Zn at 3.17 Å", "from_the_defect_Å": 2.5, "in_the_perfect_film": "O at 2.08, 2.12, 2.18, 2.19 and 2.27 Å; nearest metal Zn at 3.20 Å", "moved_from_there_Å": 0.15, "initial-state_shift_in_r²SCAN_eV": 0.58, "of_which_the_change_from_the_perfect_film_eV": 0.25, "shift_with_the_hole_eV": {"r²SCAN": 0.53, "LAK": 0.57, "HSE06": 0.58}}], "other_atoms_within_4_Å": {"columns": "the atom (and its neighbours), its distance from the defect in Å, its initial-state shift in r²SCAN, and the change in that from the perfect film, in eV", "rows": ["O 73 (GaZn2, was GaZn3) 1.59 -0.11 -0.10", "Zn 52 (4 O) 2.48 -0.16 0.07", "Ga 33 (4 O) 2.57 -0.03 -0.07", "O 150 (InZn3) 2.67 0.01 -0.10", "Zn 57 (4 O) 2.70 0.10 0.12", "O 95 (InGaZn2) 2.86 0.16 -0.02", "Zn 60 (4 O) 2.96 -0.22 -0.16", "O 105 (In3Zn) 2.99 0.20 0.24", "Zn 55 (4 O) 3.05 0.00 0.09", "In 13 (6 O) 3.09 0.46 0.22", "O 112 (In3Zn) 3.21 0.59 -0.01", "O 158 (In2Zn2) 3.40 0.43 0.18", "O 102 (In3Ga, was In2Ga) 3.46 0.18 0.35", "O 80 (InZn2) 3.58 -0.52 0.14", "O 100 (In3Zn) 3.63 -0.08 -0.08", "In 26 (5 O) 3.70 -0.08 -0.12", "O 118 (GaZn3) 3.86 0.11 -0.04", "In 3 (5 O) 3.99 0.12 0.12"]}, "initial-state_shifts_in_r²SCAN_of_the_cell's_89_O_other_than_a_hydroxyl's": {"mean_change_from_the_perfect_film_of_the_10_within_4_Å_eV": 0.06, "greatest_eV": {"here": 0.9, "at_the_same_sites_in_the_perfect_film": 0.88}, "number_over_+0.8_eV": {"here": 2, "at_the_same_sites_in_the_perfect_film": 2}}, "rough_addition_to_the_shifts_beside_the_defect_if_it_were_alone,_with_no_background_or_free_carriers,_as_a_point_charge_in_the_film's_calculated_static_permittivity_eV": 0.19, "mean_seconds_for_one_hole_on_16_vCPUs,_with_the_last_two_starting_from_r²SCAN's_orbitals": {"the start in PBEsol": 222, "r²SCAN": 358, "LAK": 424, "HSE06": 2665}, "run_times": ["r²SCAN ground state, with core levels and field gradients, in VASP, 2 runs (162 to 163 atoms): 588 to 630 s each on 16 vCPUs (AMD EPYC, Intel Xeon).", "single points with a core hole in r²SCAN, then LAK, then HSE06, in VASP, 2 runs (163 atoms): 3,112 to 4,227 s each on 16 vCPUs (AMD EPYC, Intel Xeon).", "LAK ground state, with core levels and field gradients, in VASP (163 atoms): 770 s on 16 vCPUs (AMD EPYC).", "HSE06 ground state, with core levels and field gradients, in VASP (163 atoms): 4,104 s on 16 vCPUs (AMD EPYC)."]}